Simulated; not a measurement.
{"material": "WGe₂ on AlN(000-1)", "family": "contacts to nitride semiconductors", "design": {"semiconductor": "AlN", "face": "(000-1)", "contact": "WGe2"}, "name": "WGe₂ on AlN(000-1)", "semiconductor": "AlN", "semiconductor_face": "(000-1)", "contact": "WGe2", "contact_structure": "MoSi₂ type", "contact_space_group": "I4/mmm", "spin": "none, so any magnetic order is left out", "terminating_element": null, "segregated_element": null, "method": "Periodic cells of alternating semiconductor and contact, each with two interfaces and its own orientation of the contact, which takes the strain. The learned potential PET-MAD chose each cell's endings and arrangement. Our DFT code then relaxed all but the semiconductor's middle in r²SCAN (PAW, 480 eV). A barrier joins r²SCAN's Fermi level to the bulk's HSE06 band edges through the electrostatic potential in that middle, with spin–orbit coupling in the valence edge. It is the named face's, and the interface energy is the mean of that face's and the opposite one's. The interface energy is against the bulk semiconductor and the strained contact, whose strain energy is the learned potential's, at the chemical potentials given, which are in the middle of any range that is left free, and against the pure element for any added atoms. That with no reservoir has each cell at the potentials that favour it least, of those that the two crystals allow. A relaxation has settled once its forces are under 0.12 eV/Å and the next step promises under 0.03 eV, or once they are under 0.35 eV/Å and two steps have gained under 0.03 eV.", "check_against_measurements": {"summary": "This method failed its comparison with measurements on such contacts. Against published electron barriers of 13 contacts on GaN and AlN, it was 1.16 eV off (root mean square), though studies of n-type and p-type layers differ by more than that among themselves. Within one study, the difference between two contacts was 1.00 eV off, which is worse than the 0.42 eV of predicting none. AlGaN₂, BN, most compounds and interface energies are unchecked. That comparison came before the search was made to favour stoichiometric faces, and a rerun of most of its cases was still worse than predicting none. The calculated gaps of GaN and AlN are 3.15 and 5.61 eV, against a measured 3.43 (Liu et al., MRS Proceedings) and 6.02 (Physical Review B 82, 075208, 2010). So these values are this method's, and aren't known to be a real contact's.", "properties": {}}, "notes": ["on this polar face the barrier is rough, as the potential's slope in the semiconductor's middle is followed in a straight line to the face", "every interface is clean and at 0 K; the search lets the outer 3 to 4 Å of each crystal mix, which for a reactive metal can take up most or all of the contact, as that may be only 11 Å thick", "the search is short and can miss the lowest arrangement, and the barriers have no image lowering or band bending", "the k-mesh is shifted to leave out the zone's centre, so states at a band's very edge aren't sampled; a negative barrier means that the Fermi level lies in the band, and its size is rough", "VASP supplied the band edges' small steps from the k-mesh to the true extrema, and the spin–orbit shift", "in choosing the cells, any more or less N than a stoichiometric face has was priced at whichever end of the semiconductor's range of chemical potentials favours it least", "the search could add or remove outer atoms, so the element that meets the contact needn't be the one that usually ends this face"], "electron_barrier_eV": 2.56, "hole_barrier_eV": 3.05, "hse06_band_gap_eV": 5.61, "interface_energy_J_per_m2": 2.33, "interface_energy_with_no_reservoir_J_per_m2": 2.33, "values_are": "means over the cells", "cells_without_a_result": 0, "barrier_standard_error_eV": 0.48, "barrier_standard_error_is": "from these cells' scatter", "chemical_potentials_against_the_elements_eV": {"Al": -1.63, "N": -1.63, "W": 0.13, "Ge": 0.13}, "cells": [{"contact_face": "(110)", "contact_strains_percent": [-0.9, -1.4], "area_angstrom2": 75.2, "formula": "Al81Ge48N81W23", "electron_barrier_eV": 3.04, "hole_barrier_eV": 2.57, "interface_energy_J_per_m2": 2.34, "rough_electron_barrier_at_the_opposite_face_eV": 3.04, "k_mesh": [4, 4, 1], "largest_force_eV_per_angstrom": 0.055, "relaxation_settled": true, "thickest_mixed_layer_angstrom": 0.0, "contact_atoms": 71, "contact_atoms_over_3.6_angstrom_from_the_semiconductors": 48, "structure_from_the_learned_potential": {"lattice_angstrom": [[9.318, 0.0, 0.0], [4.659, 8.069, 0.0], [-4.641, -1.256, 37.231]], "species": ["Ge", "Ge", "Ge", "Ge", "Ge", "Ge", "Ge", "Ge", "W", "W", "W", "W", "W", "W", "W", "W", "Ge", "Ge", "Ge", "Ge", "Ge", "Ge", "Ge", "Ge", "Al", "Al", "Al", "Al", "Al", "Al", "Al", "Al", "Al", "N", "N", "N", "N", "N", "N", "N", "N", "N", "Al", "Al", "Al", "Al", "Al", "Al", "Al", "Al", "Al", "N", "N", "N", "N", "N", "N", "N", "N", "N", "Al", "Al", "Al", "Al", "Al", "Al", "Al", "Al", "Al", "N", "N", "N", "N", "N", "N", "N", "N", "N", "Al", "Al", "Al", "Al", "Al", "Al", "Al", "Al", "Al", "N", "N", "N", "N", "N", "N", "N", "N", "N", "Al", "Al", "Al", "Al", "Al", "Al", "Al", "Al", "Al", "N", "N", "N", "N", "N", "N", "N", "N", "N", "Al", "Al", "Al", "Al", "Al", "Al", "Al", "Al", "Al", "N", "N", "N", "N", "N", "N", "N", "N", "N", "Al", "Al", "Al", "Al", "Al", "Al", "Al", "Al", "Al", "N", "N", "N", "N", "N", "N", "N", "N", "N", "Al", "Al", "Al", "Al", "Al", "Al", "Al", "Al", "Al", "N", "N", "N", "N", "N", "N", "N", "N", "N", "Al", "Al", "Al", "Al", "Al", "Al", "Al", "Al", "Al", "N", "N", "N", "N", "N", "N", "N", "N", "N", "Ge", "Ge", "Ge", "Ge", "Ge", "Ge", "W", "W", "W", "Ge", "Ge", "Ge", "Ge", "Ge", "W", "W", "W", "Ge", "Ge", "Ge", "W", "Ge", "Ge", "Ge", "Ge", "Ge", "Ge", "Ge", "Ge", "Ge", "Ge", "W", "W", "W", "W", "Ge", "Ge", "Ge", "Ge", "Ge", "Ge", "Ge", "Ge", "W", "W", "W", "W"], "cartesian_positions_angstrom": [[7.754, 1.299, -15.237], [7.755, 3.992, -15.23], [3.096, 3.978, -15.196], [3.095, 1.325, -15.188], [10.086, 5.357, -15.182], [5.423, 5.357, -15.181], [5.428, 8.011, -15.176], [10.081, 8.011, -15.175], [10.087, 2.648, -15.252], [5.42, 2.648, -15.25], [12.413, 6.667, -15.199], [7.754, 6.696, -15.194], [7.757, 2.65, -13.07], [3.097, 2.643, -12.975], [10.084, 6.685, -12.927], [5.429, 6.685, -12.927], [10.086, 3.953, -12.838], [5.427, 3.952, -12.838], [0.765, 1.349, -12.815], [5.43, 1.348, -12.811], [7.754, 8.001, -12.798], [3.097, 5.36, -12.814], [12.416, 8.005, -12.802], [7.757, 5.343, -12.79], [7.765, 2.689, -10.379], [4.626, 2.687, -10.307], [1.589, 2.686, -10.308], [10.852, 8.018, -10.284], [4.677, 8.016, -10.284], [6.198, 5.427, -10.271], [9.333, 5.427, -10.272], [7.766, 8.058, -10.167], [12.425, 5.389, -10.115], [6.193, 3.606, -9.728], [9.338, 3.605, -9.73], [7.765, 0.868, -9.733], [1.541, 0.897, -9.681], [4.671, 0.898, -9.68], [3.107, 3.592, -9.649], [7.766, 6.266, -9.64], [10.875, 6.269, -9.61], [4.656, 6.268, -9.608], [6.211, 3.588, -7.787], [9.318, 3.588, -7.788], [7.764, 0.896, -7.787], [1.541, 0.904, -7.744], [4.671, 0.904, -7.743], [3.106, 3.578, -7.72], [7.765, 6.264, -7.722], [10.864, 6.278, -7.694], [4.665, 6.278, -7.694], [7.765, 2.689, -7.212], [3.106, 0.004, -7.193], [4.667, 2.692, -7.179], [10.863, 2.692, -7.18], [6.218, 0.008, -7.173], [9.312, 0.008, -7.173], [6.215, 5.369, -7.165], [9.316, 5.368, -7.166], [3.106, 5.374, -7.162], [-0.003, 0.006, -5.261], [10.866, 2.69, -5.266], [12.424, 5.377, -5.25], [7.765, 8.072, -5.268], [4.665, 2.69, -5.265], [6.215, 5.372, -5.257], [10.875, 8.076, -5.261], [7.766, 2.69, -5.286], [9.316, 5.372, -5.258], [7.765, 0.901, -4.687], [9.314, 3.582, -4.686], [10.869, 6.277, -4.689], [1.554, 0.897, -4.69], [3.106, 3.582, -4.689], [4.66, 6.277, -4.689], [4.658, 0.896, -4.69], [6.216, 3.582, -4.686], [7.765, 6.278, -4.69], [7.765, 0.897, -2.781], [9.318, 3.586, -2.781], [10.871, 6.276, -2.781], [1.553, 0.897, -2.781], [3.106, 3.586, -2.781], [4.659, 6.276, -2.781], [4.659, 0.897, -2.781], [6.212, 3.586, -2.781], [7.765, 6.276, -2.781], [0.0, 0.0, -2.193], [10.871, 2.69, -2.193], [12.424, 5.38, -2.193], [7.765, 8.069, -2.193], [4.659, 2.69, -2.193], [6.212, 5.38, -2.193], [10.871, 8.069, -2.193], [7.765, 2.69, -2.193], [9.318, 5.38, -2.193], [0.0, 0.0, -0.294], [10.871, 2.69, -0.294], [12.424, 5.38, -0.294], [7.765, 8.069, -0.294], [4.659, 2.69, -0.294], [6.212, 5.38, -0.294], [10.871, 8.069, -0.294], [7.765, 2.69, -0.294], [9.318, 5.38, -0.294], [7.765, 0.897, 0.294], [9.318, 3.586, 0.294], [10.871, 6.276, 0.294], [1.553, 0.897, 0.294], [3.106, 3.586, 0.294], [4.659, 6.276, 0.294], [4.659, 0.897, 0.294], [6.212, 3.586, 0.294], [7.765, 6.276, 0.294], [7.765, 0.897, 2.193], [9.318, 3.586, 2.193], [10.871, 6.276, 2.193], [1.553, 0.897, 2.193], [3.106, 3.586, 2.193], [4.659, 6.276, 2.193], [4.659, 0.897, 2.193], [6.212, 3.586, 2.193], [7.765, 6.276, 2.193], [0.0, 0.0, 2.781], [10.871, 2.69, 2.781], [12.424, 5.38, 2.781], [7.765, 8.069, 2.781], [4.659, 2.69, 2.781], [6.212, 5.38, 2.781], [10.871, 8.069, 2.781], [7.765, 2.69, 2.781], [9.318, 5.38, 2.781], [0.004, -0.004, 4.678], [10.875, 2.689, 4.68], [12.425, 5.38, 4.674], [7.766, 8.069, 4.67], [4.656, 2.689, 4.68], [6.212, 5.384, 4.679], [10.869, 8.066, 4.677], [7.766, 2.689, 4.678], [9.32, 5.384, 4.679], [7.765, 0.887, 5.266], [9.322, 3.59, 5.262], [10.876, 6.274, 5.285], [1.559, 0.889, 5.284], [3.106, 3.594, 5.281], [4.654, 6.274, 5.285], [4.653, 0.889, 5.284], [6.208, 3.59, 5.262], [7.765, 6.285, 5.284], [9.327, 3.595, 7.148], [6.203, 3.594, 7.148], [7.765, 0.878, 7.154], [3.106, 3.596, 7.177], [1.565, 0.884, 7.181], [4.648, 0.884, 7.182], [7.765, 6.296, 7.181], [4.652, 6.276, 7.183], [10.878, 6.276, 7.183], [7.765, 2.683, 7.686], [1.558, 2.681, 7.742], [4.655, 2.681, 7.743], [6.214, 5.392, 7.76], [9.317, 5.393, 7.76], [4.666, 8.065, 7.782], [10.865, 8.065, 7.783], [12.424, 5.385, 7.842], [3.107, 0.002, 7.879], [7.766, 2.673, 9.532], [1.557, 2.657, 9.619], [4.658, 2.658, 9.62], [6.235, 5.403, 9.644], [9.298, 5.403, 9.646], [0.023, 0.004, 9.675], [6.192, 0.004, 9.677], [3.108, 5.383, 9.771], [3.107, 0.006, 9.834], [9.312, 3.582, 10.091], [6.219, 3.582, 10.092], [7.766, 0.898, 10.174], [3.107, 3.538, 10.227], [4.703, 6.286, 10.319], [10.83, 6.286, 10.322], [1.499, 0.937, 10.372], [7.766, 6.219, 10.37], [4.714, 0.936, 10.374], [9.199, 3.541, 12.009], [6.334, 3.544, 12.009], [3.108, 2.954, 12.148], [7.77, 1.106, 12.145], [5.275, 6.652, 12.281], [10.255, 6.65, 12.285], [7.767, 5.544, 12.612], [5.265, 1.327, 12.621], [0.957, 1.327, 12.622], [3.111, 0.04, 12.856], [3.11, 5.33, 13.045], [5.43, 2.765, 14.784], [10.109, 2.765, 14.787], [7.77, 4.051, 14.752], [5.384, 5.449, 15.034], [10.157, 5.449, 15.034], [7.77, 1.386, 15.012], [5.444, 0.068, 14.904], [0.779, 0.067, 14.906], [7.771, 6.681, 14.97], [3.111, 1.383, 15.087], [12.43, 6.834, 15.12], [3.112, 4.026, 15.135], [5.456, 4.096, 17.287], [3.112, 0.058, 17.299], [10.085, 4.096, 17.288], [7.77, 0.107, 17.344], [5.441, 6.746, 17.308], [3.112, 2.7, 17.374], [10.101, 6.746, 17.307], [7.771, 2.733, 17.238], [5.44, 1.396, 17.323], [7.77, 5.42, 17.316], [10.1, 1.397, 17.323], [12.428, 5.429, 17.371], [3.112, 4.112, 19.692], [0.785, 0.071, 19.661], [7.771, 4.1, 19.67], [5.44, 0.071, 19.661], [12.43, 6.752, 19.701], [10.095, 2.716, 19.663], [7.771, 6.735, 19.662], [5.448, 2.716, 19.662], [3.111, 1.387, 19.671], [5.442, 5.425, 19.672], [7.77, 1.396, 19.665], [10.098, 5.425, 19.672]]}, "structure_relaxed_in_r2scan": {"lattice_angstrom": [[9.318, 0.0, 0.0], [4.659, 8.069, 0.0], [-4.661, -1.228, 37.308]], "species": ["Ge", "Ge", "Ge", "Ge", "Ge", "Ge", "Ge", "Ge", "W", "W", "W", "W", "W", "W", "W", "W", "Ge", "Ge", "Ge", "Ge", "Ge", "Ge", "Ge", "Ge", "Al", "Al", "Al", "Al", "Al", "Al", "Al", "Al", "Al", "N", "N", "N", "N", "N", "N", "N", "N", "N", "Al", "Al", "Al", "Al", "Al", "Al", "Al", "Al", "Al", "N", "N", "N", "N", "N", "N", "N", "N", "N", "Al", "Al", "Al", "Al", "Al", "Al", "Al", "Al", "Al", "N", "N", "N", "N", "N", "N", "N", "N", "N", "Al", "Al", "Al", "Al", "Al", "Al", "Al", "Al", "Al", "N", "N", "N", "N", "N", "N", "N", "N", "N", "Al", "Al", "Al", "Al", "Al", "Al", "Al", "Al", "Al", "N", "N", "N", "N", "N", "N", "N", "N", "N", "Al", "Al", "Al", "Al", "Al", "Al", "Al", "Al", "Al", "N", "N", "N", "N", "N", "N", "N", "N", "N", "Al", "Al", "Al", "Al", "Al", "Al", "Al", "Al", "Al", "N", "N", "N", "N", "N", "N", "N", "N", "N", "Al", "Al", "Al", "Al", "Al", "Al", "Al", "Al", "Al", "N", "N", "N", "N", "N", "N", "N", "N", "N", "Al", "Al", "Al", "Al", "Al", "Al", "Al", "Al", "Al", "N", "N", "N", "N", "N", "N", "N", "N", "N", "Ge", "Ge", "Ge", "Ge", "Ge", "Ge", "W", "W", "W", "Ge", "Ge", "Ge", "Ge", "Ge", "W", "W", "W", "Ge", "Ge", "Ge", "W", "Ge", "Ge", "Ge", "Ge", "Ge", "Ge", "Ge", "Ge", "Ge", "Ge", "W", "W", "W", "W", "Ge", "Ge", "Ge", "Ge", "Ge", "Ge", "Ge", "Ge", "W", "W", "W", "W"], "cartesian_positions_angstrom": [[7.775, 1.269, -15.279], [7.777, 3.982, -15.262], [3.119, 3.97, -15.214], [3.119, 1.298, -15.207], [10.105, 5.334, -15.214], [5.444, 5.334, -15.213], [5.447, 7.997, -15.206], [10.107, 7.997, -15.195], [10.11, 2.624, -15.352], [5.444, 2.627, -15.346], [12.434, 6.643, -15.296], [7.777, 6.675, -15.267], [7.778, 2.626, -13.136], [3.122, 2.629, -13.011], [10.106, 6.666, -12.95], [5.448, 6.674, -12.959], [10.096, 3.931, -12.876], [5.45, 3.926, -12.857], [0.776, 1.352, -12.807], [5.478, 1.348, -12.799], [7.767, 7.984, -12.758], [3.128, 5.356, -12.752], [12.43, 7.974, -12.837], [7.782, 5.315, -12.771], [7.763, 2.684, -10.423], [4.607, 2.683, -10.324], [1.599, 2.682, -10.32], [10.834, 7.992, -10.318], [4.694, 7.992, -10.319], [6.184, 5.454, -10.296], [9.339, 5.451, -10.29], [7.764, 8.055, -10.188], [12.422, 5.399, -10.073], [6.186, 3.61, -9.752], [9.34, 3.608, -9.75], [7.764, 0.854, -9.761], [1.543, 0.898, -9.67], [4.666, 0.898, -9.671], [3.103, 3.599, -9.625], [7.762, 6.269, -9.627], [10.874, 6.267, -9.563], [4.651, 6.269, -9.561], [6.207, 3.593, -7.825], [9.318, 3.593, -7.823], [7.763, 0.889, -7.828], [1.54, 0.903, -7.761], [4.668, 0.903, -7.762], [3.104, 3.58, -7.724], [7.762, 6.266, -7.737], [10.86, 6.28, -7.689], [4.666, 6.281, -7.689], [7.762, 2.688, -7.229], [3.104, 0.006, -7.179], [4.668, 2.693, -7.177], [10.858, 2.693, -7.177], [6.217, 0.015, -7.165], [9.309, 0.015, -7.164], [6.216, 5.366, -7.155], [9.309, 5.366, -7.155], [3.104, 5.375, -7.14], [-0.006, 0.011, -5.267], [10.862, 2.691, -5.274], [12.422, 5.377, -5.249], [7.764, 8.073, -5.271], [4.666, 2.691, -5.274], [6.216, 5.371, -5.262], [10.874, 8.081, -5.267], [7.763, 2.689, -5.306], [9.312, 5.371, -5.262], [7.764, 0.906, -4.68], [9.31, 3.581, -4.682], [10.867, 6.28, -4.682], [1.553, 0.899, -4.682], [3.105, 3.581, -4.682], [4.661, 6.28, -4.681], [4.658, 0.899, -4.682], [6.217, 3.581, -4.681], [7.764, 6.279, -4.68], [7.765, 0.897, -2.781], [9.318, 3.586, -2.781], [10.871, 6.276, -2.781], [1.553, 0.897, -2.781], [3.106, 3.586, -2.781], [4.659, 6.276, -2.781], [4.659, 0.897, -2.781], [6.212, 3.586, -2.781], [7.765, 6.276, -2.781], [0.0, 0.0, -2.193], [10.871, 2.69, -2.193], [12.424, 5.38, -2.193], [7.765, 8.069, -2.193], [4.659, 2.69, -2.193], [6.212, 5.38, -2.193], [10.871, 8.069, -2.193], [7.765, 2.69, -2.193], [9.318, 5.38, -2.193], [0.0, 0.0, -0.294], [10.871, 2.69, -0.294], [12.424, 5.38, -0.294], [7.765, 8.069, -0.294], [4.659, 2.69, -0.294], [6.212, 5.38, -0.294], [10.871, 8.069, -0.294], [7.765, 2.69, -0.294], [9.318, 5.38, -0.294], [7.765, 0.897, 0.294], [9.318, 3.586, 0.294], [10.871, 6.276, 0.294], [1.553, 0.897, 0.294], [3.106, 3.586, 0.294], [4.659, 6.276, 0.294], [4.659, 0.897, 0.294], [6.212, 3.586, 0.294], [7.765, 6.276, 0.294], [7.765, 0.897, 2.193], [9.318, 3.586, 2.193], [10.871, 6.276, 2.193], [1.553, 0.897, 2.193], [3.106, 3.586, 2.193], [4.659, 6.276, 2.193], [4.659, 0.897, 2.193], [6.212, 3.586, 2.193], [7.765, 6.276, 2.193], [0.0, 0.0, 2.781], [10.871, 2.69, 2.781], [12.424, 5.38, 2.781], [7.765, 8.069, 2.781], [4.659, 2.69, 2.781], [6.212, 5.38, 2.781], [10.871, 8.069, 2.781], [7.765, 2.69, 2.781], [9.318, 5.38, 2.781], [0.002, -0.004, 4.682], [10.875, 2.689, 4.684], [12.424, 5.38, 4.676], [7.765, 8.069, 4.674], [4.655, 2.688, 4.684], [6.21, 5.384, 4.683], [10.868, 8.065, 4.682], [7.765, 2.689, 4.681], [9.319, 5.384, 4.683], [7.765, 0.889, 5.259], [9.322, 3.59, 5.256], [10.878, 6.273, 5.279], [1.559, 0.89, 5.275], [3.106, 3.595, 5.276], [4.652, 6.273, 5.279], [4.654, 0.89, 5.276], [6.208, 3.59, 5.256], [7.765, 6.284, 5.274], [9.329, 3.594, 7.149], [6.201, 3.594, 7.148], [7.765, 0.876, 7.153], [3.106, 3.597, 7.181], [1.566, 0.884, 7.18], [4.646, 0.884, 7.181], [7.764, 6.295, 7.178], [4.65, 6.273, 7.184], [10.88, 6.274, 7.184], [7.765, 2.684, 7.673], [1.558, 2.682, 7.732], [4.655, 2.683, 7.732], [6.213, 5.389, 7.742], [9.316, 5.39, 7.743], [4.665, 8.065, 7.758], [10.865, 8.065, 7.759], [12.423, 5.382, 7.842], [3.106, -0.0, 7.846], [7.767, 2.674, 9.526], [1.556, 2.656, 9.623], [4.658, 2.654, 9.623], [6.236, 5.402, 9.639], [9.293, 5.404, 9.64], [0.023, 0.009, 9.665], [6.189, 0.009, 9.667], [3.104, 5.383, 9.792], [3.107, 0.004, 9.814], [9.32, 3.588, 10.077], [6.214, 3.586, 10.078], [7.766, 0.892, 10.137], [3.107, 3.532, 10.234], [4.707, 6.294, 10.296], [10.82, 6.295, 10.3], [1.504, 0.929, 10.32], [7.763, 6.221, 10.321], [4.708, 0.928, 10.317], [9.193, 3.538, 12.002], [6.336, 3.538, 12.002], [3.105, 2.91, 12.146], [7.763, 1.079, 12.113], [5.286, 6.634, 12.236], [10.227, 6.632, 12.245], [7.766, 5.567, 12.625], [5.28, 1.316, 12.655], [0.934, 1.313, 12.644], [3.116, 0.084, 12.811], [3.101, 5.349, 13.027], [5.443, 2.757, 14.794], [10.097, 2.761, 14.785], [7.763, 4.082, 14.771], [5.404, 5.457, 15.094], [10.134, 5.45, 15.093], [7.768, 1.388, 15.075], [5.464, 0.063, 14.897], [0.757, 0.07, 14.901], [7.771, 6.72, 14.96], [3.109, 1.383, 15.109], [12.431, 6.822, 15.12], [3.113, 4.036, 15.117], [5.459, 4.097, 17.305], [3.111, 0.067, 17.318], [10.083, 4.098, 17.304], [7.77, 0.1, 17.358], [5.449, 6.759, 17.327], [3.11, 2.714, 17.381], [10.096, 6.759, 17.326], [7.773, 2.741, 17.263], [5.438, 1.402, 17.356], [7.772, 5.425, 17.362], [10.103, 1.401, 17.364], [12.431, 5.429, 17.388], [3.112, 4.115, 19.709], [0.787, 0.072, 19.691], [7.775, 4.1, 19.693], [5.44, 0.073, 19.685], [12.431, 6.763, 19.73], [10.096, 2.729, 19.689], [7.772, 6.745, 19.682], [5.447, 2.73, 19.688], [3.115, 1.39, 19.679], [5.437, 5.432, 19.675], [7.773, 1.401, 19.674], [10.107, 5.432, 19.679]]}}, {"contact_face": "(110)", "contact_strains_percent": [1.0, 0.4], "area_angstrom2": 58.5, "formula": "Al63Ge36N63W16", "electron_barrier_eV": 2.07, "hole_barrier_eV": 3.53, "interface_energy_J_per_m2": 2.31, "rough_electron_barrier_at_the_opposite_face_eV": 3.18, "k_mesh": [4, 4, 1], "largest_force_eV_per_angstrom": 0.036, "relaxation_settled": true, "thickest_mixed_layer_angstrom": 0.0, "contact_atoms": 52, "contact_atoms_over_3.6_angstrom_from_the_semiconductors": 36, "structure_from_the_learned_potential": {"lattice_angstrom": [[6.212, 5.38, 0.0], [-7.765, 2.69, 0.0], [2.984, 2.717, 36.86]], "species": ["Ge", "Ge", "Ge", "Ge", "Ge", "Ge", "W", "W", "W", "W", "W", "W", "Ge", "Ge", "Ge", "Ge", "Ge", "Ge", "Al", "Al", "Al", "Al", "Al", "Al", "Al", "N", "N", "N", "N", "N", "N", "N", "Al", "Al", "Al", "Al", "Al", "Al", "Al", "N", "N", "N", "N", "N", "N", "N", "Al", "Al", "Al", "Al", "Al", "Al", "Al", "N", "N", "N", "N", "N", "N", "N", "Al", "Al", "Al", "Al", "Al", "Al", "Al", "N", "N", "N", "N", "N", "N", "N", "Al", "Al", "Al", "Al", "Al", "Al", "Al", "N", "N", "N", "N", "N", "N", "N", "Al", "Al", "Al", "Al", "Al", "Al", "Al", "N", "N", "N", "N", "N", "N", "N", "Al", "Al", "Al", "Al", "Al", "Al", "Al", "N", "N", "N", "N", "N", "N", "N", "Al", "Al", "Al", "Al", "Al", "Al", "Al", "N", "N", "N", "N", "N", "N", "N", "Al", "Al", "Al", "Al", "Al", "Al", "Al", "N", "N", "N", "N", "N", "N", "N", "Ge", "Ge", "Ge", "Ge", "Ge", "Ge", "W", "W", "Ge", "Ge", "W", "W", "Ge", "Ge", "Ge", "Ge", "Ge", "Ge", "Ge", "Ge", "Ge", "Ge", "W", "W", "W", "Ge", "Ge", "Ge", "Ge", "Ge", "Ge", "W", "W", "W"], "cartesian_positions_angstrom": [[-1.955, 6.243, -15.233], [-4.013, 4.455, -15.225], [1.136, 2.639, -15.166], [-0.895, 0.882, -15.176], [0.666, 5.365, -15.16], [-3.516, 1.736, -15.16], [-1.42, 3.552, -15.223], [3.22, 4.461, -15.224], [-6.084, 2.663, -15.192], [-2.99, 5.349, -13.074], [0.12, 1.771, -12.935], [1.685, 6.225, -12.91], [2.215, 3.537, -12.843], [-2.409, 2.7, -12.84], [-0.448, 4.45, -12.832], [-0.906, 7.172, -12.827], [-5.028, 3.52, -12.812], [4.215, 5.285, -12.813], [-3.103, 5.376, -10.38], [0.015, 0.082, -10.29], [3.075, 5.355, -10.271], [-1.489, 2.665, -10.276], [1.489, 2.635, -10.271], [0.0, 5.413, -10.198], [-4.638, 2.672, -10.204], [-1.556, 6.322, -9.718], [3.07, 3.558, -9.721], [-3.074, 3.566, -9.707], [-1.58, 0.878, -9.675], [0.003, 3.618, -9.649], [1.557, 6.271, -9.643], [-6.181, 3.569, -9.622], [3.099, 3.572, -7.781], [-1.564, 6.292, -7.772], [-3.091, 3.589, -7.77], [-1.559, 0.888, -7.744], [-0.001, 3.591, -7.723], [-6.206, 3.584, -7.714], [1.558, 6.274, -7.705], [-3.106, 5.38, -7.199], [-1.552, 2.684, -7.179], [3.105, 5.363, -7.178], [-0.003, 0.002, -7.172], [-0.012, 5.391, -7.178], [1.552, 2.692, -7.17], [-4.642, 2.691, -7.171], [-4.651, 2.692, -5.259], [-3.106, 5.38, -5.278], [-1.554, 2.689, -5.265], [-0.006, 5.383, -5.262], [-0.003, -0.002, -5.262], [1.557, 2.692, -5.261], [3.109, 5.371, -5.264], [-6.212, 3.584, -4.689], [3.109, 3.582, -4.684], [-3.102, 3.59, -4.686], [-1.557, 6.276, -4.686], [-1.555, 0.896, -4.686], [-0.0, 3.587, -4.689], [1.554, 6.274, -4.692], [-6.212, 3.586, -2.781], [3.106, 3.586, -2.781], [-3.106, 3.586, -2.781], [-1.553, 6.276, -2.781], [-1.553, 0.897, -2.781], [0.0, 3.586, -2.781], [1.553, 6.276, -2.781], [-4.659, 2.69, -2.193], [-3.106, 5.38, -2.193], [-1.553, 2.69, -2.193], [0.0, 5.38, -2.193], [0.0, 0.0, -2.193], [1.553, 2.69, -2.193], [3.106, 5.38, -2.193], [-4.659, 2.69, -0.294], [-3.106, 5.38, -0.294], [-1.553, 2.69, -0.294], [0.0, 5.38, -0.294], [0.0, 0.0, -0.294], [1.553, 2.69, -0.294], [3.106, 5.38, -0.294], [-6.212, 3.586, 0.294], [3.106, 3.586, 0.294], [-3.106, 3.586, 0.294], [-1.553, 6.276, 0.294], [-1.553, 0.897, 0.294], [0.0, 3.586, 0.294], [1.553, 6.276, 0.294], [-6.212, 3.586, 2.193], [3.106, 3.586, 2.193], [-3.106, 3.586, 2.193], [-1.553, 6.276, 2.193], [-1.553, 0.897, 2.193], [0.0, 3.586, 2.193], [1.553, 6.276, 2.193], [-4.659, 2.69, 2.781], [-3.106, 5.38, 2.781], [-1.553, 2.69, 2.781], [0.0, 5.38, 2.781], [0.0, 0.0, 2.781], [1.553, 2.69, 2.781], [3.106, 5.38, 2.781], [-4.656, 2.692, 4.672], [-3.104, 5.381, 4.672], [-1.553, 2.689, 4.674], [-0.001, 5.381, 4.674], [0.001, -0.0, 4.672], [1.554, 2.689, 4.671], [3.107, 5.377, 4.672], [-6.212, 3.586, 5.283], [3.106, 3.582, 5.286], [-3.105, 3.591, 5.286], [-1.556, 6.277, 5.288], [-1.552, 0.894, 5.28], [0.002, 3.585, 5.277], [1.554, 6.278, 5.274], [1.554, 6.279, 7.154], [0.003, 3.583, 7.158], [-6.21, 3.587, 7.167], [-1.553, 0.894, 7.163], [3.106, 3.579, 7.171], [-3.106, 3.596, 7.172], [-1.559, 6.28, 7.176], [0.0, 5.378, 7.76], [-1.552, 2.688, 7.769], [3.103, 5.373, 7.769], [-4.656, 2.692, 7.781], [1.552, 2.685, 7.801], [0.004, 0.008, 7.796], [-3.109, 5.385, 7.821], [0.019, 5.381, 9.627], [-1.547, 2.689, 9.642], [-4.643, 2.673, 9.66], [3.08, 5.368, 9.643], [1.544, 2.677, 9.683], [0.006, 0.016, 9.68], [-3.104, 5.39, 9.721], [-0.026, 3.586, 10.249], [-3.073, 3.586, 10.265], [1.552, 6.27, 10.258], [-1.57, 0.886, 10.236], [-6.194, 3.578, 10.304], [3.087, 3.59, 10.311], [-1.532, 6.294, 10.254], [0.082, 3.871, 12.233], [-3.202, 3.293, 12.241], [-5.727, 3.492, 12.266], [2.612, 3.718, 12.269], [-2.037, 0.904, 12.139], [-1.039, 6.312, 12.151], [1.561, 6.283, 12.422], [-1.55, 3.591, 14.608], [-2.145, 6.28, 14.374], [-0.956, 0.891, 14.38], [-6.199, 2.749, 14.724], [3.105, 4.429, 14.726], [0.514, 5.428, 14.665], [-3.604, 1.742, 14.67], [1.022, 2.681, 14.747], [-4.12, 4.492, 14.743], [-2.541, 2.7, 16.973], [-1.044, 7.187, 16.925], [2.11, 3.619, 17.003], [-0.556, 4.473, 16.972], [-5.204, 3.553, 16.999], [4.16, 5.361, 16.935], [1.556, 6.278, 16.979], [-3.086, 5.355, 17.023], [-0.013, 1.822, 17.028], [-4.102, 4.508, 19.32], [-1.015, 0.912, 19.328], [0.545, 5.398, 19.324], [-2.087, 6.254, 19.327], [1.006, 2.666, 19.322], [-3.638, 1.768, 19.325], [-6.211, 2.684, 19.311], [3.114, 4.486, 19.321], [-1.554, 3.591, 19.342]]}, "structure_relaxed_in_r2scan": {"lattice_angstrom": [[6.212, 5.38, 0.0], [-7.765, 2.69, 0.0], [3.035, 2.701, 36.82]], "species": ["Ge", "Ge", "Ge", "Ge", "Ge", "Ge", "W", "W", "W", "W", "W", "W", "Ge", "Ge", "Ge", "Ge", "Ge", "Ge", "Al", "Al", "Al", "Al", "Al", "Al", "Al", "N", "N", "N", "N", "N", "N", "N", "Al", "Al", "Al", "Al", "Al", "Al", "Al", "N", "N", "N", "N", "N", "N", "N", "Al", "Al", "Al", "Al", "Al", "Al", "Al", "N", "N", "N", "N", "N", "N", "N", "Al", "Al", "Al", "Al", "Al", "Al", "Al", "N", "N", "N", "N", "N", "N", "N", "Al", "Al", "Al", "Al", "Al", "Al", "Al", "N", "N", "N", "N", "N", "N", "N", "Al", "Al", "Al", "Al", "Al", "Al", "Al", "N", "N", "N", "N", "N", "N", "N", "Al", "Al", "Al", "Al", "Al", "Al", "Al", "N", "N", "N", "N", "N", "N", "N", "Al", "Al", "Al", "Al", "Al", "Al", "Al", "N", "N", "N", "N", "N", "N", "N", "Al", "Al", "Al", "Al", "Al", "Al", "Al", "N", "N", "N", "N", "N", "N", "N", "Ge", "Ge", "Ge", "Ge", "Ge", "Ge", "W", "W", "Ge", "Ge", "W", "W", "Ge", "Ge", "Ge", "Ge", "Ge", "Ge", "Ge", "Ge", "Ge", "Ge", "W", "W", "W", "Ge", "Ge", "Ge", "Ge", "Ge", "Ge", "W", "W", "W"], "cartesian_positions_angstrom": [[-1.994, 6.27, -15.228], [-4.067, 4.465, -15.222], [1.108, 2.669, -15.123], [-0.933, 0.899, -15.15], [0.607, 5.38, -15.124], [-3.562, 1.756, -15.147], [-1.459, 3.561, -15.238], [3.176, 4.486, -15.25], [-6.124, 2.679, -15.221], [-3.03, 5.357, -13.108], [0.088, 1.806, -12.903], [1.626, 6.246, -12.894], [2.182, 3.577, -12.765], [-2.471, 2.714, -12.831], [-0.528, 4.462, -12.728], [-0.921, 7.186, -12.806], [-5.082, 3.57, -12.76], [4.182, 5.275, -12.794], [-3.099, 5.381, -10.403], [0.025, 0.092, -10.313], [3.07, 5.356, -10.27], [-1.482, 2.667, -10.306], [1.484, 2.639, -10.288], [0.025, 5.413, -10.239], [-4.642, 2.659, -10.227], [-1.544, 6.326, -9.724], [3.076, 3.553, -9.702], [-3.071, 3.565, -9.711], [-1.576, 0.878, -9.671], [0.004, 3.62, -9.632], [1.565, 6.271, -9.603], [-6.174, 3.571, -9.613], [3.103, 3.569, -7.797], [-1.556, 6.291, -7.804], [-3.089, 3.584, -7.799], [-1.556, 0.889, -7.767], [0.004, 3.594, -7.743], [-6.2, 3.582, -7.733], [1.562, 6.273, -7.713], [-3.098, 5.377, -7.196], [-1.549, 2.684, -7.174], [3.113, 5.36, -7.165], [-0.001, 0.001, -7.169], [-0.011, 5.391, -7.165], [1.556, 2.69, -7.16], [-4.638, 2.694, -7.158], [-4.648, 2.693, -5.265], [-3.102, 5.378, -5.29], [-1.553, 2.688, -5.276], [-0.006, 5.383, -5.269], [-0.0, -0.003, -5.274], [1.557, 2.691, -5.268], [3.112, 5.37, -5.27], [-6.21, 3.584, -4.678], [3.112, 3.581, -4.675], [-3.099, 3.59, -4.676], [-1.556, 6.277, -4.676], [-1.552, 0.896, -4.677], [0.0, 3.587, -4.678], [1.556, 6.274, -4.68], [-6.212, 3.586, -2.781], [3.106, 3.586, -2.781], [-3.106, 3.586, -2.781], [-1.553, 6.276, -2.781], [-1.553, 0.897, -2.781], [0.0, 3.586, -2.781], [1.553, 6.276, -2.781], [-4.659, 2.69, -2.193], [-3.106, 5.38, -2.193], [-1.553, 2.69, -2.193], [0.0, 5.38, -2.193], [0.0, 0.0, -2.193], [1.553, 2.69, -2.193], [3.106, 5.38, -2.193], [-4.659, 2.69, -0.294], [-3.106, 5.38, -0.294], [-1.553, 2.69, -0.294], [0.0, 5.38, -0.294], [0.0, 0.0, -0.294], [1.553, 2.69, -0.294], [3.106, 5.38, -0.294], [-6.212, 3.586, 0.294], [3.106, 3.586, 0.294], [-3.106, 3.586, 0.294], [-1.553, 6.276, 0.294], [-1.553, 0.897, 0.294], [0.0, 3.586, 0.294], [1.553, 6.276, 0.294], [-6.212, 3.586, 2.193], [3.106, 3.586, 2.193], [-3.106, 3.586, 2.193], [-1.553, 6.276, 2.193], [-1.553, 0.897, 2.193], [0.0, 3.586, 2.193], [1.553, 6.276, 2.193], [-4.659, 2.69, 2.781], [-3.106, 5.38, 2.781], [-1.553, 2.69, 2.781], [0.0, 5.38, 2.781], [0.0, 0.0, 2.781], [1.553, 2.69, 2.781], [3.106, 5.38, 2.781], [-4.657, 2.692, 4.678], [-3.106, 5.381, 4.676], [-1.554, 2.689, 4.678], [-0.002, 5.381, 4.681], [-0.001, -0.0, 4.678], [1.553, 2.688, 4.673], [3.105, 5.377, 4.68], [-6.212, 3.588, 5.273], [3.104, 3.58, 5.277], [-3.104, 3.592, 5.277], [-1.559, 6.278, 5.281], [-1.553, 0.896, 5.272], [0.002, 3.583, 5.269], [1.553, 6.279, 5.268], [1.553, 6.278, 7.163], [0.001, 3.582, 7.162], [-6.208, 3.59, 7.167], [-1.554, 0.892, 7.168], [3.103, 3.576, 7.175], [-3.105, 3.597, 7.175], [-1.562, 6.279, 7.182], [-0.003, 5.374, 7.734], [-1.554, 2.689, 7.754], [3.103, 5.367, 7.742], [-4.656, 2.697, 7.758], [1.547, 2.687, 7.791], [0.008, 0.011, 7.77], [-3.113, 5.383, 7.808], [0.014, 5.39, 9.622], [-1.554, 2.688, 9.645], [-4.648, 2.668, 9.656], [3.069, 5.37, 9.635], [1.538, 2.682, 9.698], [0.006, 0.021, 9.666], [-3.109, 5.387, 9.732], [-0.034, 3.597, 10.234], [-3.079, 3.578, 10.252], [1.547, 6.271, 10.176], [-1.574, 0.882, 10.187], [-6.193, 3.584, 10.286], [3.084, 3.586, 10.292], [-1.534, 6.299, 10.208], [0.103, 3.908, 12.216], [-3.208, 3.258, 12.226], [-5.718, 3.459, 12.253], [2.608, 3.746, 12.252], [-2.042, 0.762, 12.112], [-1.024, 6.455, 12.118], [1.562, 6.273, 12.409], [-1.544, 3.588, 14.496], [-2.138, 6.279, 14.347], [-0.954, 0.896, 14.368], [-6.2, 2.763, 14.702], [3.11, 4.417, 14.7], [0.508, 5.435, 14.625], [-3.603, 1.74, 14.625], [1.022, 2.665, 14.702], [-4.116, 4.514, 14.694], [-2.54, 2.705, 16.93], [-1.039, 7.185, 16.893], [2.109, 3.619, 16.962], [-0.548, 4.468, 16.933], [-5.198, 3.563, 16.954], [4.159, 5.369, 16.906], [1.561, 6.278, 16.932], [-3.071, 5.34, 16.98], [-0.017, 1.837, 16.991], [-4.1, 4.513, 19.281], [-1.011, 0.907, 19.304], [0.548, 5.398, 19.295], [-2.082, 6.261, 19.288], [1.017, 2.664, 19.292], [-3.634, 1.778, 19.295], [-6.208, 2.69, 19.256], [3.129, 4.476, 19.266], [-1.55, 3.596, 19.303]]}}], "run_times": ["structure search with the learned potential PET-MAD, 2 runs (178 to 233 atoms): 747 to 1,095 s each on 16 vCPUs (AMD EPYC).", "r²SCAN relaxation in our DFT code, 2 runs (178 to 233 atoms): 239 to 352 s each on 16 vCPUs (Intel Xeon).", "r²SCAN single point in our DFT code (233 atoms): 2,613 s on 16 vCPUs (Intel Xeon).", "r²SCAN single point in our DFT code (178 atoms): 376 s on 16 vCPUs (Intel Xeon)."]}